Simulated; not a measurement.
{"formula": "Sc2Mo2Ge2C", "space_group": "C2/m", "property": "plasma frequency and Fermi velocity", "method": {"name": "r²SCAN", "program": "The DFT code and BoltzTraP2 26.3.1", "known_error": "In our tests on 28 metals, its plasma frequencies missed the measured ones by 13% in the median and were mostly too high, most of all in the magnets Fe and FeSn, at 1.7 and 2.6 times the measured."}, "notes": ["BoltzTraP2 interpolated the bands from 3737 irreducible k-points. The sums over the Fermi surface are at 300 K, without spin–orbit coupling. The plasma frequency is Drude's, unscreened. All electrons are taken to have one mean free path λ, which isn't calculated. Correlations that make electrons heavier are left out."], "values": {"plasma_frequency_eV": 2.55, "rms_fermi_velocity_1e5_m_per_s": 4.32, "resistivity_times_mean_free_path_1e-16_ohm_m2": 35.1, "lowest_plasma_frequency_eV": 2.3, "highest_plasma_frequency_eV": 2.85, "resistivity_times_mean_free_path_along_best_axis_1e-16_ohm_m2": 28.4, "resistivity_times_mean_free_path_along_worst_axis_1e-16_ohm_m2": 44.4}, "structure": {"cell": {"a": 11.059, "b": 3.611, "c": 6.908, "beta": 123.3}, "sites": [["Sc", "4i", 0.437, 0, 0.7246], ["Mo", "4i", 0.2024, 0, 0.0833], ["Ge", "4i", 0.1353, 0, 0.6419], ["C", "2a", 0, 0, 0]], "relaxed_in": "r²SCAN", "starting_structure": "a calculated one from the Alexandria database"}, "ground_state": {"method": "r²SCAN", "program": "dft", "energy_above_hull_meV_per_atom": 63, "magnetic_order": "none"}, "notes_on_the_results": {"notes": ["The plasma frequency is 2.85 eV at 19° from a, 2.47 at 19° from the normal to the ab plane and 2.30 along b, with a root mean square of 2.55. On their own k-mesh, these sums have 0.22 states per eV and atom at the Fermi level.", "The resistivity times λ is 28.4 × 10⁻¹⁶ Ω m² at 9° from [10−1], 35.9 at 22° from [101] and 44.4 along b, with a harmonic mean of 35.1."]}, "run_times": {"this_property": ["r²SCAN single point with band energies, 8 runs (7 atoms, 432 k-points): from 5 s (bands at 184 k-points) to 31 s (bands at 1,868 k-points) on 16 vCPUs, summing to 1.8 min.", "BoltzTraP2, band interpolation and Boltzmann transport, 3 runs (7 atoms, 4 bands): from 4 s (184 irreducible k-points) to 9 s (1,320 irreducible k-points) on 4 vCPUs (AMD EPYC), summing to 17 s.", "BoltzTraP2, band interpolation and Boltzmann transport (7 atoms, 4 bands, 3,737 irreducible k-points): 29 s on 32 vCPUs (AMD EPYC).", "Together these used 45 vCPU-minutes."]}}